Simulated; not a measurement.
{"formula": "NiCo2RhO6", "space_group": "R3", "property": "relaxed structure and formation energy", "method": {"name": "r²SCAN+U (U = 2.4 eV on Ni and 2.3 eV on Co)", "program": "dft", "known_error": "On oxides and halides with a U in our tests, it missed measured formation enthalpies by 0.03 eV per atom and volumes by 1% on average. Its competing phases and elements may have used any of our builds. Put on one zero, their energies agreed within 0.13 meV per atom in nine of ten, but about one magnetic run in fifty ended in another state."}, "notes": ["A learned potential took the relaxation's first steps, and DFT finished it. No distortion of lower symmetry was looked for, except any that an order of spins or orbitals brings, so the crystal may be unstable against one.", "The hull is built from a list of measured and predicted phases of these elements, in the same method. Most of those were relaxed by a learned potential and then loosely by DFT, which in a few left the potential's cell as it was.", "The energies of the metals with a U, and of O₂, F₂ and Cl₂, each have a shift that is fitted to measured formation enthalpies.", "The states at the Fermi level are averaged over about 0.1 eV.", "A label such as Co1 counts that element's sites, in the structure's order.", "The formation energy is relative to Ni's fitted energy, Co's fitted energy, fcc Rh and O₂'s fitted energy.", "Our list of phases has no other structure of this formula, so none was compared.", "The calculation leaves out spin–orbit coupling, which is strong on Rh, and can change or remove the moments, and with them the order and any gap.", "r²SCAN+U can choose the wrong magnetic order, or give one to a crystal that really has none."], "caution": "Some of these results are doubtful; see the notes after them.", "values": {"formation_energy_eV_per_atom": -1.087, "energy_above_hull_meV_per_atom": 90, "band_gap_eV": 0.0, "states_at_fermi_level_per_eV_per_atom": 0.32, "unenhanced_sommerfeld_coefficient_mJ_per_K2_per_mol_of_atoms": 0.76, "density_g_per_cm3": 6.47, "volume_Å3_per_atom": 9.64, "magnetic_order": "ferrimagnetic", "kind_of_order_is_decided_in_this_method": true, "net_moment_μB_per_formula_unit": 3.0, "dimensions_of_bonding": 3, "is_polar": true, "nearest_neighbours_Å": {"Co–O": 1.91, "Rh–O": 1.97, "Ni–O": 1.98}, "neighbours": {"Ni": "6 O (3 at 1.98 and 3 at 2.08 Å) [NiO₆ octahedron, angles 76 to 102°]", "Co1": "6 O at 1.91 Å [CoO₆ octahedron, angles 85 to 97°]", "Co2": "6 O (3 at 1.97 and 3 at 2.15 Å) [CoO₆ octahedron, angles 77 to 103°]", "Rh": "6 O (3 at 1.97 and 3 at 1.98 Å) [RhO₆ octahedron, angles 83 to 99°]", "O1": "2 Co at 1.91 and 1.97 Å, 1 Rh at 1.97 Å and 1 Ni at 2.08 Å", "O2": "2 Co at 1.91 and 2.15 Å, 1 Rh at 1.98 Å and 1 Ni at 1.98 Å"}, "shortest_distances_of_other_pairs_Å": {"Ni–Co": 2.67, "Co–Rh": 2.71, "Co–Co": 3.53, "Ni–Rh": 3.55}, "lowest_mixture_of_other_formulas": [{"formula": "Co3O4", "space_group": "Fd-3m", "share_of_atoms": 0.467, "formation_energy_eV_per_atom": -1.309, "structure_is_from": "the Materials Project"}, {"formula": "RhO2", "space_group": "P4_2/mnm", "share_of_atoms": 0.3, "formation_energy_eV_per_atom": -1.055, "structure_is_from": "the Materials Project"}, {"formula": "Ni7O8", "space_group": "Fm-3m", "share_of_atoms": 0.214, "formation_energy_eV_per_atom": -1.166, "structure_is_from": "our own calculations"}, {"formula": "O2", "share_of_atoms": 0.019}], "energy_above_that_mixture_meV_per_atom": 90}, "structure": {"cell": {"a": 4.974, "c": 13.493}, "sites": [["Ni", "3a", 0, 0, 0], ["Co", "3a", 0, 0, 0.1976], ["Co", "3a", 0, 0, 0.7125], ["Rh", "3a", 0, 0, 0.5116], ["O", "9b", 0.0073, 0.3024, 0.1082], ["O", "9b", 0.0301, 0.6843, 0.2688]], "relaxed_in": "r²SCAN+U (U = 2.4 eV on Ni and 2.3 eV on Co)", "before_relaxation": {"source": "a calculated one from the Alexandria database", "space_group": "R3", "cell": {"a": 5.025, "c": 13.647}, "sites": [["Ni", "3a", 0, 0, 0], ["Co", "3a", 0, 0, 0.1982], ["Co", "3a", 0, 0, 0.7122], ["Rh", "3a", 0, 0, 0.5117], ["O", "9b", 0.0033, 0.3015, 0.1084], ["O", "9b", 0.0321, 0.6877, 0.2694]]}}, "notes_on_the_results": {"notes": ["Through its 6 O, Ni shares a face with 1 Co, edges with 3 Co, and corners with 3 Co and 6 Rh. Through its 6 O, Co1 shares a face with 1 Ni, edges with 3 Rh, and corners with 3 Ni and 6 Co (Co–O–Co 131 to 137°). Through its 6 O, Co2 shares a face with 1 Rh, edges with 3 Ni, and corners with 6 Co (Co–O–Co 131 to 137°) and 3 Rh. Through its 6 O, Rh shares a face with 1 Co, edges with 3 Co, and corners with 6 Ni and 3 Co.", "Occupations of the d shells' natural orbitals, out of 1 for each spin, with U = 2.3 eV on Co and 2.4 eV on Ni: Ni, majority 0.99 × 3, 0.95 × 2 and minority 0.99 × 3, 0.18 × 2; Co1, majority 0.99, 0.97 × 2, 0.37 × 2 and minority 0.99 × 3, 0.31 × 2; Co2, majority 1.00, 0.99 × 2, 0.94 × 2 and minority 0.99 × 2, 0.15 × 2, 0.06.", "The electrons with a U may settle in several states, and this is the lowest that a search found in this cell.", "The crystal comes out as a metal with its U, which suits insulators: a U favours moments, and an order of charges or orbitals that would open a gap can be missed."]}, "run_times": {"relaxation_and_ground_state": ["The learned potential PET-OMat, first guess at the structure, which DFT may not use (10 atoms): 9 s on 4 vCPUs (Intel Xeon).", "r²SCAN+U single point, 3 runs (10 atoms, spin-polarised): from 27 s (100 k-points) to 42 s (196 k-points, light settings) on 4 vCPUs (AMD EPYC), summing to 1.8 min.", "r²SCAN+U single point, 2 runs (20 atoms, 108 k-points, spin-polarised, light settings): 31 to 32 s each on 16 vCPUs (AMD EPYC).", "r²SCAN+U search for the lowest filling of the orbitals, 3 runs (10 atoms, spin-polarised, light settings): from 17 s to 84 s (both of those: 3×3×3 k-mesh) on 4 vCPUs (AMD EPYC), summing to 2.5 min.", "r²SCAN+U single point, 27 runs (10 atoms): from 9 s (6×6×6 k-mesh, light settings) to 37 s (98 k-points, spin-polarised) on 4 vCPUs, summing to 9.6 min.", "r²SCAN+U single point, 25 runs (spin-polarised): from 9 s (20 atoms, 108 k-points, light settings) to 2.2 min (10 atoms, 10×10×10 k-mesh) on 16 vCPUs, summing to 11 min.", "r²SCAN+U relaxation, 9 runs: from 17 s (10 atoms, 432 k-points, 7 steps) to 2.6 min (20 atoms, 224 k-points, spin-polarised, 12 steps) on 16 vCPUs, summing to 12 min.", "r²SCAN+U single point with band energies, 2 runs (10 atoms, 10×10×10 k-mesh, spin-polarised): 28 s (bands at 68 k-points) and 34 s (bands at 391 k-points) on 16 vCPUs (AMD EPYC).", "Together these used 7.7 vCPU-hours."]}}